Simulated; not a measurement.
{"formula": "K3I2Br", "space_group": "Immm", "property": "effective masses", "method": {"name": "r²SCAN+rVV10 without spin–orbit coupling or phonons, as the bare bands' conductivity masses, averaged over each edge's carriers at 300 K", "program": "The DFT code and BoltzTraP2 26.3.1", "known_error": "In our tests against HSE06 with spin–orbit coupling, r²SCAN's mean masses were 8% off for the electrons of 12 semiconductors and 13% off for the holes of nine, which were mostly too light."}, "notes": ["A carrier's mass is the harmonic mean over directions.", "The distance to the next band is the least at one k-point, among the states within 0.1 eV of the edge.", "Spin–orbit coupling on its heavy atoms can change the masses markedly.", "The remaining notes are on the crystal's structure and ground state.", "The gap of a halide in r²SCAN+rVV10 is typically 25 to 35% too narrow, by our tests.", "With spin–orbit coupling a gap in r²SCAN+rVV10 is usually too narrow, so it needn't be nearer the real one than the gap without."], "values": {"electron_mass_mₑ": 0.36, "electron_masses_by_direction_mₑ": {"along c": 0.35, "along b": 0.36, "along a": 0.37}, "electron_density_of_states_mass_mₑ": 0.35, "effective_density_of_conduction_states_at_300_K_per_cm3": 5.2e+18, "conduction_bottom_at": "Γ", "distance_to_the_next_conduction_band_eV": 1.61, "hole_mass_mₑ": 1.8, "hole_masses_by_direction_mₑ": {"along a": 0.87, "along b": 3.7, "along c": 4.4}, "hole_density_of_states_mass_mₑ": 2.1, "effective_density_of_valence_states_at_300_K_per_cm3": 7.8e+19, "valence_top_at": "Γ", "distance_to_the_next_valence_band_eV": 0.03}, "structure": {"cell": {"a": 4.832, "b": 6.874, "c": 14.554}, "sites": [["K", "2a", 0, 0, 0], ["K", "4i", 0, 0, 0.3451], ["I", "4j", 0.5, 0, 0.1699], ["Br", "2d", 0.5, 0, 0.5]], "relaxed_in": "r²SCAN+rVV10", "starting_structure": "a calculated one from the Alexandria database"}, "ground_state": {"method": "r²SCAN+rVV10", "program": "dft", "energy_above_hull_meV_per_atom": 8, "magnetic_order": "none"}, "run_times": {"this_property": ["r²SCAN+rVV10 single point with band energies, 2 runs (6 atoms, 48 k-points): 31 s (bands at 41 k-points) and 33 s (bands at 48 k-points) on 4 vCPUs (Intel Xeon).", "r²SCAN+rVV10 single point with band energies, 4 runs (6 atoms, 48 k-points): from 6 s (bands at 144 k-points) to 12 s (bands at 320 k-points) on 16 vCPUs (Intel Xeon), summing to 34 s.", "BoltzTraP2, band interpolation and Boltzmann transport (6 atoms, 5 bands, 332 irreducible k-points): 14 s on 4 vCPUs (AMD EPYC).", "Together these used 14 vCPU-minutes."]}}